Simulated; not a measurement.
{"formula": "Sc4MgRu3", "space_group": "P4/mmm", "property": "electric field gradients and quadrupole couplings", "method": {"name": "r²SCAN", "program": "dft", "known_error": "In our tests on 74 crystals, 83 quadrupole couplings of various elements lay typically 10% from the measured ones, and within 25% four times in five, though small ones can be far off."}, "notes": ["The gradients are for atoms at rest. Vzz is the tensor's principal value of largest size. A coupling is the size of eQVzz/h, for the isotope's tabulated quadrupole moment Q (Stone, IAEA, INDC(NDS)-0833, 2021). A site's number counts its element's sites in the structure's order."], "caution": "Some of these results are doubtful; see the notes after them.", "structure": {"cell": {"a": 3.229, "c": 13.993}, "sites": [["Sc", "2g", 0, 0, 0.1669], ["Sc", "2g", 0, 0, 0.3878], ["Mg", "1c", 0.5, 0.5, 0], ["Ru", "1d", 0.5, 0.5, 0.5], ["Ru", "2h", 0.5, 0.5, 0.2683]], "relaxed_in": "r²SCAN", "starting_structure": "a guess, made by putting other elements into another crystal's structure, and relaxing or resizing it with learned potentials"}, "values": {"sites": {"Sc1": {"Vzz_1e21_V_per_m2": 2.13, "asymmetry": 0.0, "Vzz_axis": "along c", "isotope": "45Sc", "quadrupole_coupling_size_MHz": 11.3, "highest_NQR_line_MHz": 2.42}, "Sc2": {"Vzz_1e21_V_per_m2": -0.13, "asymmetry": 0.0, "Vzz_axis": "along c (towards a neighbouring Sc)", "isotope": "45Sc", "quadrupole_coupling_size_MHz": 0.678, "highest_NQR_line_MHz": 0.145}, "Mg": {"Vzz_1e21_V_per_m2": -0.37, "asymmetry": 0.0, "isotope": "25Mg", "quadrupole_coupling_size_MHz": 1.79, "highest_NQR_line_MHz": 0.536}, "Ru1": {"Vzz_1e21_V_per_m2": null}, "Ru2": {"Vzz_1e21_V_per_m2": 3.36, "asymmetry": 0.0, "isotope": "101Ru", "quadrupole_coupling_size_MHz": 37.4, "highest_NQR_line_MHz": 11.2}}}, "ground_state": {"method": "r²SCAN", "program": "dft", "energy_above_hull_meV_per_atom": 0, "magnetic_order": "none"}, "notes_on_the_results": {"notes": ["In 10²¹ V/m², Vzz comes out as +0.3 (asymmetry 0.00) at Ru1. That isn't given as a value, since it changes much with the k-points.", "At Sc2, a coarser mesh of k-points changes the gradient by 28%.", "At Mg and Ru2, a coarser mesh of k-points may change the gradient by up to a quarter, or by 0.04 × 10²¹ V/m² where it is small."]}, "run_times": {"this_property": ["r²SCAN single point with electric field gradients (8 atoms, 2,592 k-points): 13 s on 16 vCPUs (AMD EPYC).", "r²SCAN single point with electric field gradients (8 atoms, 1,200 k-points): 21 s on 4 vCPUs (AMD EPYC).", "Together these used 4.9 vCPU-minutes."]}}